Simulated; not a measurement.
{"subject": "Diffusion of one W adatom at an A step (with a square microfacet) of Pd(111)", "series": ["Adatoms at an A step (with a square microfacet) of Pd(111), in which the adatom changes", "W adatoms at an A step (with a square microfacet) of metals' close-packed faces, in which the substrate's metal changes"], "substrate": "The cell has Pd₈₀ and one adatom, in 10.96 × 11.30 Å at 90°, and is 24.4 Å high. It was cut from the fcc crystal (a = 3.875 Å in PBEsol), with close-packed rows along x, and its lowest 40 atoms are held. The slab is the vicinal (3 2 2) face, whose straight steps have no kinks and lie only four or five rows apart. The clean slab was relaxed in each semilocal method, also from one random shake, which found nothing lower by over 0.02 eV. No other reconstruction was tried, whatever the real face does.", "method": {"PBEsol": "Plane-wave PAW in the DFT code, with a cutoff of 420 eV (the middle of a smooth one), 3 × 3 k-points centred on Γ, Gaussian smearing of 0.15 eV extrapolated to zero, and a dipole correction. Sites and saddles were run without spin, unless a test of each found a lower magnetic state. Each site and saddle is converged to 0.03 eV/Å on DFT's own forces, and each saddle's DFT curvature along its path is negative or nearly zero, unless a doubt says otherwise. Forces had an SCF tolerance of 1e-6 eV an atom, which is looser than the default. Each energy had the default, and the program's search for lower electronic states. In a magnetic slab that search keeps the order of the slab's moments.", "r²SCAN+rVV10": "Converged in the same way at its own lattice constant (+0.4%), with a cutoff of 450 eV. Its points began at PBEsol's, and it had no search of its own for other sites or paths.", "RPBE": "Converged in the same way at its own lattice constant (+2.7%), with a cutoff of 420 eV. Its points began at PBEsol's, and it had no search of its own for other sites or paths.", "search": "The learned potential PET-MAD-S v1.6.0 and then PET-OMat-S v1.0.0, corrected to this case's 11 PBEsol points, proposed the structures. From 19 unlike places it found 2 sites and traced 1 path between sites. Exchange with the surface's atoms isn't covered. Every energy here is DFT's, but which sites a saddle joins, and the stability of each point in other directions, rest on that corrected potential.", "left_out": "The energies have no zero-point or thermal part, and no spin–orbit coupling. The cell is neutral, and the surface has no defects but those named."}, "known_errors": ["Against 5 measured barriers along steps, r²SCAN+rVV10's median error is 35% (0.27 eV), and against 10 measured Ehrlich–Schwoebel barriers it is 0.15 eV (120% of their mean size), with 0.68 eV the worst. PBEsol's are 39% and 136%, and RPBE's 30% and 98%. Always guessing the median measured value would err by 18% and 0.05 eV (44%), so both miss our marks. It was noticed afterwards that one measured descent probably counts from a trap at the step's brink. Counted so, r²SCAN+rVV10's median error falls to 0.10 eV (85%), which still misses. Real steps have kinks, at which descent can be easier. On flat faces, mostly of metals, r²SCAN+rVV10's barriers have a median error of 26% against 87 measurements, which misses our mark of 20%.", "Against 26 measured adsorption energies of metal atoms, nearly all on metals, r²SCAN+rVV10's median error is 26% (0.53 eV; always guessing the measured median gives 15%), and it binds too strongly in 21. That misses our mark of 10%.", "A harder search from other starts, begun on another potential, was made for 7 random cases of this sort (1 slower one had not ended, and may do worse). It changed none of 27 barriers by over 0.03 eV, and 1 more had a value in only one of the searches. Rearranged structures are only met by chance, and it met one over 0.1 eV below the usual search's lowest in none of those cases.", "In 4 random cases at steps, one more layer with a finer k-mesh and more vacuum changed barriers by a mean of 0.02 eV (4% of their mean size) and at most 0.05 eV, and adsorption energies by a mean of 0.01 eV (1% or less of their mean size) and at most 0.01 eV. It changed one case's Ehrlich–Schwoebel barriers by more, from +0.09 to -0.06 eV by a hop, and from -0.07 to -0.16 by exchange. Wider terraces weren't tried. "], "meanings": "An adsorption energy is from the clean slab and the free atom, and is negative where the atom binds. The terrace's hop runs along the step, between the first and second rows behind the edge's own. A barrier for descending counts from the lowest site at the brink, or from the terrace's if the brink has none. An Ehrlich–Schwoebel barrier is the descent's saddle less that of the terrace's hop. In an exchange the adatom takes the place of an atom of the edge, and pushes it out to the step's foot. Exchange on the terrace and along the foot isn't covered, though on some (100) faces it is the terrace's easier move.", "doubts": ["Some of these results are doubtful; see the notes after them."], "energies_eV": {"barrier for hopping along the step's foot": {"PBEsol": 0.984, "r²SCAN+rVV10": 1.008, "RPBE": 0.928}, "adsorption energy at the step's foot": {"PBEsol": -8.062, "r²SCAN+rVV10": -6.935, "RPBE": -6.417}, "adsorption energy in the rearranged structure": {"PBEsol": -9.821}}, "not_found": ["PBEsol has no barrier for hopping on the terrace, as its search found no stable site or no path for that.", "PBEsol has no barrier for descending by a hop, as its search found no stable site or no path for that."], "agreement_between_methods": ["The barrier for hopping along the step's foot spans 0.080 eV among these 3 methods, or 8% of their mean size.", "The adsorption energy at the step's foot spans 1.645 eV among these 3 methods, or 23% of their mean size.", "They agree on the sign of each energy that more than one of them gives."], "rates_per_second": {"about": "At 25, 100, 250 and 400 °C, for crossing one copy of that saddle from the site that its barrier counts from, by transition-state theory with no tunnelling or recrossing. Every method takes PBEsol's prefactors, which treat the adatom alone, on a held slab, as a quantum harmonic oscillator. The prefactors haven't been checked against measurements, and an error of 0.1 eV in a barrier changes a rate 49-fold at 25 °C and 5.6-fold at 400 °C.", "hopping along the step's foot": {"prefactor": "3.5e12, 3.5e12, 3.5e12, 3.4e12 (from vibrations of 3.9, 4.1 and 4.4 THz at the site, and 4.2 and 5.0 THz across the saddle)", "PBEsol": "8.1e-5, 1.8e-1, 1.1e3, 1.5e5", "r²SCAN+rVV10": "3.2e-5, 8.4e-2, 6.7e2, 9.8e4", "RPBE": "7.2e-4, 1.0e0, 4.0e3, 3.9e5", "fastest_over_slowest": "23, 12, 5.9, 4"}}, "sites_and_saddles_in_PBEsol": {"site at the step's foot": {"nearest_neighbours_A": "2 Pd at 2.37, 2 Pd at 2.45, 1 Pd at 2.47", "distance_beyond_the_edge's_row_A": 2.15, "height_over_the_edge's_row_A": -0.34, "most_displaced_atom_of_the_slab": "Pd, by 0.25 Å", "adatom's_Bader_charge_e": 1.02, "adatom's_Hirshfeld_moment_muB": 0.0, "change_in_the_work_function_eV": -0.2, "atoms_around_the_adatom_A": "W 0.00 0.00 0.00; Pd -1.49 0.05 -1.84; Pd 1.49 0.05 -1.84; Pd 1.39 2.02 0.04; Pd -1.39 2.02 0.04; Pd 0.00 -2.20 -1.11; Pd 0.00 2.40 -2.33; Pd 2.76 -2.30 -1.33; Pd -2.76 -2.30 -1.33"}, "saddle along the step's foot": {"nearest_neighbours_A": "1 Pd at 2.27, 2 Pd at 2.41, 1 Pd at 2.45", "distance_beyond_the_edge's_row_A": 2.8, "height_over_the_edge's_row_A": -0.53, "most_displaced_atom_of_the_slab": "Pd, by 0.43 Å", "adatom's_Bader_charge_e": 0.98, "adatom's_Hirshfeld_moment_muB": 0.0, "change_in_the_work_function_eV": -0.2, "adatom's_rough_share_of_the_motion_along_the_path": 0.54, "atoms_around_the_adatom_A": "W 0.00 0.00 0.00; Pd 0.00 0.82 -2.12; Pd -1.40 -1.61 -1.11; Pd 1.40 -1.61 -1.11; Pd 0.00 2.44 0.09; Pd 2.72 0.70 -1.63; Pd -2.72 0.70 -1.63; Pd 0.00 -1.28 -3.68; Pd -2.74 2.77 0.02; Pd 2.74 2.77 0.02; Pd 0.00 -3.97 -0.81; Pd -1.39 3.09 -2.28; Pd 1.39 3.09 -2.28"}, "rearranged structure": {"nearest_neighbours_A": "1 Pd at 2.49, 2 Pd at 2.58, 1 Pd at 2.60, 2 Pd at 2.66, 2 Pd at 2.67, 2 Pd at 2.73", "distance_beyond_the_edge's_row_A": 4.08, "height_over_the_edge's_row_A": -2.29, "most_displaced_atom_of_the_slab": "Pd, by 2.73 Å, with its neighbours 1 Pd at 2.62, 1 Pd at 2.66, 1 Pd at 2.68, 1 Pd at 2.72, 1 W at 2.73, 1 Pd at 2.73, 1 Pd at 2.74, 1 Pd at 2.76, 1 Pd at 2.78, 2 Pd at 2.79 Å", "adatom's_Bader_charge_e": 1.19, "adatom's_Hirshfeld_moment_muB": 0.0, "change_in_the_work_function_eV": -0.16, "atoms_around_the_adatom_A": "W 0.00 0.00 0.00; Pd 0.00 1.69 1.83; Pd 1.36 0.35 -2.17; Pd -1.36 0.35 -2.17; Pd 0.00 -1.96 -1.71; Pd 2.65 0.04 0.24; Pd -2.65 0.04 0.24; Pd 1.33 -2.22 0.66; Pd -1.33 -2.22 0.66; Pd 1.39 2.32 -0.30; Pd -1.39 2.32 -0.30; Pd -2.74 -1.96 -1.72; Pd 2.74 -1.96 -1.72; Pd 0.00 2.68 -2.68"}}, "clean_surface": {"work_function_eV": {"PBEsol": 5.22, "r²SCAN+rVV10": 5.1, "RPBE": 4.89}, "largest_Hirshfeld_moment_of_an_atom_muB": {"PBEsol": 0.0, "r²SCAN+rVV10": 0.48, "RPBE": 0.37}}, "free_atom": {"moment_muB": {"PBEsol": 6.0, "r²SCAN+rVV10": 6.0, "RPBE": 6.0}, "note": "Each is that method's lowest state, while the real atom has 4 unpaired electrons (by ASE's table)."}, "notes_on_the_results": {"doubts": ["The search met a structure in which the atom has gone beneath the surface, or displaced or reacted with its atoms, and which is 1.76 eV lower in PBEsol. So any barriers are those of a metastable adatom, and the barrier to that structure, which wasn't calculated, may be lower.", "The clean slab is magnetic in r²SCAN+rVV10 (up to 0.48 μB on an atom) and RPBE (up to 0.37 μB on an atom), but not in PBEsol. That magnetism may be an error of the functional, which its values then carry."]}, "run_times": ["r²SCAN+rVV10 relaxation of a bulk metal in the DFT code (1 atoms): 9 s on 8 vCPUs (AMD EPYC).", "r²SCAN+rVV10 relaxation of a clean slab (80 atoms): 2,208 s on 16 vCPUs (AMD EPYC).", "PBEsol relaxation of a bulk metal in the DFT code (1 atoms): 7 s on 8 vCPUs (AMD EPYC).", "PBEsol relaxation of a clean slab, 2 runs (80 atoms): 190 to 697 s each on 16 vCPUs (Intel Xeon).", "search for sites and paths on the learned potential PET-MAD-S v1.6.0 (81 atoms): 335 s on 8 vCPUs (AMD EPYC).", "PBEsol single points that steer the search in the DFT code, 2 runs (81 atoms): 240 to 376 s each on 16 vCPUs (AMD EPYC, Intel Xeon 6975P-C).", "search for sites and paths on the learned potential PET-OMat-S v1.0.0, corrected to the DFT points so far, 2 runs (81 atoms): 123 to 137 s each on 8 vCPUs (AMD EPYC).", "PBEsol points that settle a minimum, and its search for lower states, in the DFT code, 2 runs (81 atoms): 422 to 634 s each on 16 vCPUs (AMD EPYC, Intel Xeon).", "PBEsol points that settle a saddle, and its search for lower states, in the DFT code (81 atoms): 695 s on 16 vCPUs (Intel Xeon).", "PBEsol single point of a clean slab, with the search for lower states, in the DFT code (80 atoms): 1,566 s on 16 vCPUs (Intel Xeon).", "PBEsol states of a free atom in the DFT code (1 atoms): 13 s on 8 vCPUs (AMD EPYC).", "PBEsol single points for the adatom's vibrations in the DFT code, 2 runs (81 atoms): 339 to 480 s each on 16 vCPUs (AMD EPYC 9755, Intel Xeon 6975P-C).", "r²SCAN+rVV10 single point of a clean slab, with the search for lower states, in the DFT code (80 atoms): 817 s on 16 vCPUs (Intel Xeon 6975P-C).", "r²SCAN+rVV10 states of a free atom in the DFT code (1 atoms): 31 s on 8 vCPUs (AMD EPYC).", "r²SCAN+rVV10 points that settle a minimum, and its search for lower states, in the DFT code (81 atoms): 996 s on 16 vCPUs (AMD EPYC).", "r²SCAN+rVV10 points that settle a saddle, and its search for lower states, in the DFT code (81 atoms): 1,208 s on 16 vCPUs (AMD EPYC).", "RPBE relaxation of a bulk metal in the DFT code (1 atoms): 12 s on 8 vCPUs (AMD EPYC).", "RPBE relaxation of a clean slab, 2 runs (80 atoms): 157 to 721 s each on 16 vCPUs (AMD EPYC 9755).", "RPBE single point of a clean slab, with the search for lower states, in the DFT code (80 atoms): 716 s on 16 vCPUs (AMD EPYC 9755).", "RPBE states of a free atom in the DFT code (1 atoms): 13 s on 8 vCPUs (AMD EPYC).", "RPBE points that settle a minimum, and its search for lower states, in the DFT code (81 atoms): 2,629 s on 16 vCPUs (Intel Xeon).", "RPBE points that settle a saddle, and its search for lower states, in the DFT code (81 atoms): 2,486 s on 16 vCPUs (Intel Xeon)."]}